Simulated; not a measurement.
{"material": "amorphous SiO₂/largely crystalline HfO₂ with an oxide layer of 50% P and 50% Yb, at 3.6×10¹⁴ cations/cm²", "family": "thinner and thicker dipole layers between amorphous silica and largely crystalline hafnia", "design": {"dopant": "P", "codopant": "Yb", "share": 50, "cations": 4}, "added_cations_1e14_per_cm2": {"P": 1.81, "Yb": 1.81}, "method": "Learned potentials made this structure. NEP89 quenched the two films, and PET-MAD relaxed them, and then, with every mass set to 25 u, melted the middle of the stack at 5000 K, held it at 3200 K for 4.5 ps, cooled it to 1400 K in 9 ps and then to 100 K, and relaxed it. r²SCAN in VASP at 420 eV (PAW, Γ point, dipole correction) then relaxed it for up to 12 steps, towards 0.12 eV/Å. Atoms tagged 0 stayed where the potentials put them, and those tagged 2 moved as one body. A threshold shift is the vacuum step of a blank, which is the same stack with a layer of HfO₂, less this stack's. The learned potential is poor for open 4f shells, so it melted Lu in place of Yb, and only the DFT relaxation tells the two apart. There Yb is trivalent, with its 4f electrons held in the core, so their levels are left out of the gap. In trials with P alone, at eight cations a cell, no chain of bonds joined the silica to the hafnia in 3 of 16 cells. The shift of such a cell is that of two separate faces with the oxide between them, and not of a bonded gate stack. Our DFT code has no PAW file of Eu, Gd or Yb with 4f in the core, so VASP calculated these cells. The undoped ones are our DFT code's. The blank's layer has as many cations as this one. What HSE06 adds to the blank is taken from a blank with eight. No cell was tested for whether bonds still join the silica to the hafnia.", "check_against_measurements": "At this dose the method failed its check. With La, Al and Y, mean shifts from the blank were 0.165 V off, where predicting no shift gives 0.166, though the three came out in the measured order. From the stack with no layer, which wasn't the check's zero, they were 0.05 V off. The measured values were interpolated or scaled from other doses, and the other elements and quantities are unchecked at this one. No measured shift was compared for P. No measured shift was compared for Yb.", "limits": "There is no silicon channel, gate metal or fixed charge, and the layer was put at the interface by hand. The potentials have no explicit long-range electrostatics. PET-MAD's energies favour large dipoles more than r²SCAN's do, so it probably exaggerates differences between layers. The slab's free faces can set its gap. The melt's height is fixed by an assumed volume for each oxide, which the added thickness mostly repeats.", "note": "This is one small glass. Its step scatters from glass to glass by 0.6 to 1.2 V, depending on the layer, so only the mean of many is a prediction. A state's shares are of its weight inside VASP's PAW spheres, and another division would give other shares.", "zero_of_the_shifts": "The blank only adds HfO₂ to HfO₂, which should shift nothing, yet its vacuum step lies 0.21 ± 0.05 V from that of the stack with no layer, for an unknown cause. So the zero of these shifts is unsure by about that much, and those from the blank were mostly more negative than the measured ones. This layer's mean shift is negative from the blank and positive from the stack with no layer, so the calculation doesn't show which way it moves a threshold.", "threshold_shift_of_all_cells_V": {"mean": -0.205, "standard_error": 0.078, "cells": 126, "mean_from_the_stack_with_no_layer": 0.014}, "r2SCAN": {"vacuum_step_hafnia_less_silica_eV": -0.312, "slab_gap_eV": 4.086, "highest_filled_state_shares": {"Si": 0.0, "O": 0.94, "Hf": 0.06, "P": 0.0, "Yb": 0.0}, "lowest_empty_state_shares": {"Si": 0.01, "O": 0.18, "Hf": 0.79, "P": 0.0, "Yb": 0.03}, "threshold_shift_V": -1.274, "largest_force_left_eV_per_angstrom": 0.147, "dopants": {"P": {"effective_coordination_number": 3.95, "oxygen_bond_angstrom": 1.539, "share_of_its_oxygens_on_Si": 0.12, "share_of_its_oxygens_on_Hf": 0.5}, "Yb": {"effective_coordination_number": 5.83, "oxygen_bond_angstrom": 2.297, "share_of_its_oxygens_on_Si": 0.33, "share_of_its_oxygens_on_Hf": 0.33}}, "Si_O_Si_bridges": 42, "oxygens_on_one_Si": 13, "O_O_bonds": 0}, "structure_from_the_learned_potentials": {"cell_angstrom": [10.5, 10.5, 28.0], "elements": "Si Si Si Si O Si O O O O O O O O Si O Si O O O O Si Si O Si O Si Si O Si O Si O O Si O O Si Si O Si O O O Si O Si O O O O O O O O Si O O O Si O O O O O O Si O O O Si O O O O Hf Hf Hf O O Hf O Hf O Hf O O Hf O O Hf Hf O O Hf Hf O O Hf Hf O O O O Hf O O Hf O Hf O O Hf O O O O O O O Hf O O O O Hf Hf O O O O O Hf Hf O O O O O O O O Hf Hf O O O P O Yb O P O Yb O O", "tags": "101101010100101010011001100100000010100100011100110111110010110101011110122222222111122111122121111111221112212121212212111211212211122212122222111111111111", "positions_angstrom": [[2.676, 8.17, 15.191], [0.029, 0.477, 6.215], [4.876, 1.193, 11.178], [2.277, 2.176, 9.988], [0.359, 4.674, 5.576], [10.196, 3.46, 10.667], [9.82, 3.483, 7.598], [6.672, 0.839, 11.148], [0.684, 6.24, 7.786], [4.076, 8.922, 15.37], [0.181, 1.954, 5.564], [3.672, 9.9, 7.867], [0.176, 7.327, 9.995], [10.15, 7.222, 5.587], [4.521, 3.829, 9.516], [7.643, 7.976, 5.665], [10.371, 6.017, 9.137], [6.54, 6.491, 7.463], [8.519, 3.264, 5.295], [4.74, 10.233, 10.331], [0.923, 8.684, 11.939], [5.299, 6.483, 8.475], [2.772, 0.63, 7.266], [4.058, 3.451, 15.498], [7.877, 10.267, 11.273], [7.267, 3.893, 7.517], [9.726, 9.904, 8.736], [9.704, 1.723, 17.743], [4.418, 3.445, 7.966], [9.18, 8.419, 6.092], [9.658, 9.838, 5.416], [4.358, 3.107, 6.396], [4.987, 6.878, 5.384], [2.139, 1.494, 8.494], [10.32, 4.728, 13.393], [1.559, 10.446, 6.424], [1.558, 9.272, 15.535], [0.732, 6.16, 6.156], [6.57, 6.749, 5.875], [5.155, 7.973, 9.113], [3.713, 6.039, 6.047], [9.44, 8.628, 7.711], [3.912, 6.239, 7.651], [2.96, 3.681, 9.96], [4.07, 9.178, 9.313], [0.127, 6.143, 12.612], [8.556, 4.02, 8.472], [9.779, 0.637, 7.66], [5.372, 2.699, 10.376], [6.163, 4.876, 12.168], [2.232, 6.563, 5.654], [0.729, 2.255, 10.502], [5.29, 5.27, 9.578], [7.784, 8.823, 11.984], [8.674, 3.245, 9.949], [1.187, 8.544, 10.346], [7.074, 5.351, 5.224], [8.817, 5.601, 8.795], [9.787, 3.671, 12.22], [9.993, 3.36, 5.987], [0.38, 4.762, 10.029], [3.194, 1.407, 11.064], [3.708, 4.437, 5.699], [0.624, 9.807, 9.52], [3.584, 1.677, 6.307], [1.225, 4.346, 14.11], [7.146, 3.866, 5.893], [9.675, 2.583, 16.351], [2.745, 8.443, 9.966], [8.57, 10.13, 9.829], [0.662, 7.595, 13.1], [5.812, 2.971, 5.662], [8.791, 0.733, 12.356], [0.718, 6.669, 22.723], [7.722, 6.669, 22.716], [4.222, 0.05, 21.245], [5.971, 2.715, 22.346], [7.721, 0.052, 21.247], [5.971, 4.185, 20.953], [9.473, 6.714, 20.76], [9.47, 2.714, 22.352], [7.372, 0.1, 19.163], [4.056, 9.716, 17.313], [7.667, 5.449, 19.197], [8.277, 3.928, 16.006], [5.972, 6.713, 20.76], [9.472, 4.186, 20.962], [2.804, 4.982, 15.078], [9.947, 8.091, 14.094], [4.262, 5.73, 18.981], [7.876, 8.185, 13.898], [7.722, 5.3, 21.243], [7.717, 3.862, 22.773], [0.764, 5.653, 19.102], [0.721, 5.302, 21.248], [4.729, 4.27, 17.319], [4.521, 2.865, 18.728], [8.191, 8.565, 15.867], [2.427, 6.498, 18.326], [2.756, 1.779, 18.605], [5.182, 1.758, 12.788], [6.67, 6.617, 13.919], [2.468, 1.466, 20.763], [2.47, 9.438, 20.962], [10.2, 9.172, 16.104], [8.343, 2.354, 18.436], [9.035, 5.341, 17.006], [0.719, 0.052, 21.248], [5.973, 1.462, 20.763], [7.402, 9.497, 17.534], [2.467, 6.716, 20.765], [9.384, 0.094, 17.366], [4.221, 5.301, 21.244], [0.697, 1.725, 18.433], [4.223, 6.667, 22.718], [2.642, 6.795, 16.113], [9.47, 9.437, 20.957], [4.222, 3.86, 22.771], [4.088, 0.291, 19.134], [5.972, 9.434, 20.956], [6.417, 1.778, 18.599], [7.964, 7.902, 18.597], [5.965, 5.744, 16.971], [0.72, 1.42, 22.723], [0.034, 7.785, 17.458], [9.449, 6.45, 18.551], [2.471, 2.714, 22.348], [2.869, 8.403, 18.171], [7.72, 9.111, 22.773], [0.718, 9.112, 22.774], [5.65, 8.525, 17.807], [9.069, 4.783, 14.359], [6.208, 6.746, 18.661], [2.47, 7.965, 22.35], [4.222, 9.109, 22.772], [0.721, 3.862, 22.776], [5.992, 0.505, 16.917], [7.721, 1.42, 22.722], [2.122, 7.403, 13.814], [4.22, 1.418, 22.717], [2.471, 4.187, 20.959], [9.47, 1.465, 20.766], [5.971, 7.963, 22.346], [9.47, 7.964, 22.346], [9.634, 0.298, 14.674], [7.242, 10.188, 14.101], [6.402, 3.045, 16.818], [5.894, 5.304, 13.608], [2.7, 4.673, 17.157], [7.0, 2.896, 12.104], [4.408, 5.569, 13.909], [8.418, 0.685, 13.907], [6.441, 4.118, 14.451], [5.498, 1.952, 15.053], [3.14, 0.988, 16.88], [7.754, 2.06, 14.186]]}, "structure_after_r2SCAN": {"cell_angstrom": [10.5, 10.5, 28.0], "elements": "Si Si Si Si O Si O O O O O O O O Si O Si O O O O Si Si O Si O Si Si O Si O Si O O Si O O Si Si O Si O O O Si O Si O O O O O O O O Si O O O Si O O O O O O Si O O O Si O O O O Hf Hf Hf O O Hf O Hf O Hf O O Hf O O Hf Hf O O Hf Hf O O Hf Hf O O O O Hf O O Hf O Hf O O Hf O O O O O O O Hf O O O O Hf Hf O O O O O Hf Hf O O O O O O O O Hf Hf O O O P O Yb O P O Yb O O", "tags": "101101010100101010011001100100000010100100011100110111110010110101011110122222222111122111122121111111221112212121212212111211212211122212122222111111111111", "positions_angstrom": [[2.592, 8.073, 15.112], [0.029, 0.477, 6.215], [4.872, 1.19, 11.161], [2.262, 2.178, 9.984], [0.359, 4.674, 5.576], [10.16, 3.416, 10.648], [9.82, 3.483, 7.598], [6.643, 0.853, 11.12], [0.684, 6.24, 7.786], [3.987, 8.837, 15.27], [0.181, 1.954, 5.564], [3.672, 9.9, 7.867], [0.182, 7.309, 9.989], [10.15, 7.222, 5.587], [4.508, 3.832, 9.516], [7.643, 7.976, 5.665], [10.374, 5.999, 9.141], [6.54, 6.491, 7.463], [8.519, 3.264, 5.295], [4.72, 10.217, 10.339], [0.925, 8.628, 11.943], [5.299, 6.483, 8.475], [2.772, 0.63, 7.266], [3.971, 3.44, 15.407], [7.834, 10.265, 11.226], [7.267, 3.893, 7.517], [9.726, 9.904, 8.736], [9.669, 1.647, 17.579], [4.418, 3.445, 7.966], [9.18, 8.419, 6.092], [9.658, 9.838, 5.416], [4.358, 3.107, 6.396], [4.987, 6.878, 5.384], [2.139, 1.494, 8.494], [10.216, 4.665, 13.356], [1.559, 10.446, 6.424], [1.461, 9.174, 15.396], [0.732, 6.16, 6.156], [6.57, 6.749, 5.875], [5.153, 7.974, 9.106], [3.713, 6.039, 6.047], [9.44, 8.628, 7.711], [3.912, 6.239, 7.651], [2.94, 3.688, 9.95], [4.063, 9.17, 9.311], [-0.001, 6.07, 12.543], [8.556, 4.02, 8.472], [9.779, 0.637, 7.66], [5.349, 2.704, 10.374], [6.049, 4.865, 12.07], [2.232, 6.563, 5.654], [0.716, 2.231, 10.501], [5.281, 5.269, 9.564], [7.732, 8.801, 11.904], [8.657, 3.211, 9.913], [1.184, 8.528, 10.351], [7.074, 5.351, 5.224], [8.817, 5.601, 8.795], [9.697, 3.603, 12.186], [9.993, 3.36, 5.987], [0.353, 4.725, 10.022], [3.188, 1.4, 11.039], [3.708, 4.437, 5.699], [0.608, 9.798, 9.54], [3.584, 1.677, 6.307], [1.13, 4.28, 14.041], [7.146, 3.866, 5.893], [9.715, 2.509, 16.189], [2.738, 8.433, 9.955], [8.541, 10.143, 9.788], [0.576, 7.5, 13.046], [5.812, 2.971, 5.662], [8.757, 0.703, 12.306], [0.628, 6.662, 22.557], [7.632, 6.661, 22.55], [4.131, 0.043, 21.08], [5.88, 2.707, 22.18], [7.631, 0.045, 21.081], [5.88, 4.178, 20.787], [9.383, 6.706, 20.594], [9.38, 2.707, 22.187], [7.305, 0.106, 19.011], [3.965, 9.664, 17.194], [7.554, 5.437, 19.042], [8.235, 3.786, 15.963], [5.882, 6.705, 20.594], [9.381, 4.178, 20.796], [2.697, 4.932, 15.001], [9.845, 8.021, 14.005], [4.178, 5.7, 18.856], [7.788, 8.143, 13.807], [7.631, 5.292, 21.077], [7.627, 3.855, 22.607], [0.666, 5.63, 18.967], [0.631, 5.294, 21.083], [4.638, 4.264, 17.216], [4.451, 2.82, 18.587], [8.094, 8.538, 15.745], [2.334, 6.46, 18.233], [2.697, 1.745, 18.448], [5.137, 1.728, 12.77], [6.585, 6.577, 13.821], [2.377, 1.458, 20.598], [2.38, 9.431, 20.796], [10.11, 9.099, 15.982], [8.273, 2.336, 18.171], [8.987, 5.219, 16.919], [0.629, 0.045, 21.083], [5.882, 1.455, 20.597], [7.315, 9.478, 17.411], [2.377, 6.709, 20.599], [9.319, 0.026, 17.242], [4.131, 5.293, 21.078], [0.643, 1.63, 18.305], [4.132, 6.66, 22.553], [2.582, 6.717, 16.059], [9.38, 9.429, 20.791], [4.131, 3.852, 22.606], [3.995, 0.252, 18.982], [5.881, 9.427, 20.79], [6.334, 1.758, 18.449], [7.872, 7.865, 18.418], [5.83, 5.755, 16.827], [0.63, 1.412, 22.558], [-0.058, 7.713, 17.312], [9.35, 6.406, 18.413], [2.38, 2.707, 22.183], [2.765, 8.371, 18.025], [7.629, 9.103, 22.608], [0.627, 9.105, 22.608], [5.564, 8.526, 17.697], [8.957, 4.71, 14.313], [6.111, 6.738, 18.514], [2.379, 7.957, 22.184], [4.131, 9.102, 22.607], [0.631, 3.855, 22.61], [5.923, 0.492, 16.786], [7.631, 1.412, 22.557], [2.015, 7.224, 13.784], [4.13, 1.41, 22.552], [2.381, 4.179, 20.794], [9.38, 1.458, 20.6], [5.881, 7.955, 22.18], [9.38, 7.956, 22.18], [9.572, 0.222, 14.593], [7.181, 10.152, 13.999], [6.304, 3.047, 16.703], [5.789, 5.282, 13.515], [2.602, 4.607, 17.079], [6.954, 2.926, 12.154], [4.312, 5.54, 13.833], [8.363, 0.638, 13.843], [6.351, 4.044, 14.282], [5.366, 1.916, 14.994], [3.107, 0.955, 16.724], [7.717, 2.008, 14.162]]}, "run_times": ["melt and quench of 2 cells with the learned potential PET-MAD, 64 runs (156 atoms): 1,892 to 5,159 s each on 4 vCPUs (AMD EPYC, Intel Xeon).", "r²SCAN relaxation in VASP, 128 runs (156 atoms): 728 to 9,802 s each on 16 vCPUs (AMD EPYC, Intel Xeon).", "HSE06 single point in VASP, 4 runs (156 atoms): 1,035 to 1,265 s each on 16 vCPUs (AMD EPYC, Intel Xeon)."]}